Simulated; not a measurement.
{"series": "A radical breaks one of a surface atom's bonds (the surface: Ge(111), with one H on each top Ge atom; the site: 1; the bond: to *Ge (a back bond); the atom's end groups: F₃; the atom's bonds to the solid: 1; the atom that the radical attacks: the reacting one; the added atom: Ge)", "what_changes": "the etchant", "about": "These values are gathered from the members' own records, and the series may have further members that aren't given here. A pair of members is compared in the methods that have both. The methods disagree on it if two put it in opposite orders, each by more than any stated margin, and it's otherwise too close to tell if one is within that margin. Signs are counted likewise. A percentage is null where the mean size is within the margin. Agreement between methods doesn't show that they're right.", "quantities": [{"quantity": "the largest rise on the whole way from the reactants to the products, any desorption included, in eV", "methods_and_checks": [{"for": ["F"], "about": "Plane-wave PAW DFT on slabs in the DFT code, with no zero-point terms. A learned potential proposed the structures, r²SCAN+rVV10 converged them, and any other method is a single point on those. For five abstractions of H from silanes and germane by H or Br atoms in the gas, whose measured activation energies are 0.03 to 0.22 eV, r²SCAN+rVV10 and HSE06-D3(BJ) gave no barrier, and CCSD(T) on r²SCAN+rVV10's paths was 67% too low, so all missed our mark. The highest step of one atom's removal didn't predict the measured activation energies of eight whole etches of Si and SiO₂, and missed our mark. Three of those, all by halogens or their atoms, had a stage for which no path to a stable product was found, and the other five were off by 0.8 eV on average (about 80%). RPBE has no dispersion term, so can put a state that dispersion binds, as it does a large adsorbed molecule, far too high. The methods' agreement is therefore also counted without it."}, {"for": ["H"], "about": "Plane-wave PAW DFT on slabs in the DFT code, with no zero-point terms. A learned potential proposed the structures, r²SCAN+rVV10 converged them, and any other method is a single point on those. For five abstractions of H from silanes and germane by H or Br atoms in the gas, whose measured activation energies are 0.03 to 0.22 eV, r²SCAN+rVV10 and HSE06-D3(BJ) gave no barrier, and CCSD(T) on r²SCAN+rVV10's paths was 67% too low, so all missed our mark. The highest step of one atom's removal didn't predict the measured activation energies of eight whole etches of Si and SiO₂, and missed our mark. Three of those, all by halogens or their atoms, had a stage for which no path to a stable product was found, and the other five were off by 0.8 eV on average (about 80%). RPBE has no dispersion term, so can put a state that dispersion binds, as it does a large adsorbed molecule, far too high. The methods' agreement is therefore also counted without it. A value “on a cluster” is a hybrid's on the slab, corrected to the named method on a cluster that is cut from it, and so isn't independent of that hybrid's."}], "members": [{"member": "F", "note": "No saddle was found. Its own record lists a doubt. One of its states has partly filled levels, and so no true spin state. ", "r²SCAN+rVV10": 0.8, "HSE06-D3(BJ)": 0.76, "rev-vdW-DF2": 0.63, "RPBE": 0.05}, {"member": "H", "note": "No saddle was found. Its own record lists a doubt. Its path was found by leading the etchant in along one line, and a free one may react elsewhere first.", "r²SCAN+rVV10": 0.29, "CCSD(T) on a cluster": 0.26, "HSE06-D3(BJ)": 0.33, "rev-vdW-DF2": 0.23, "RPBE": 0.0, "ωB97M-V on a cluster": 0.3}], "agreement": {"margin": 0.03, "all methods but RPBE and CCSD(T) on a cluster and ωB97M-V on a cluster": {"on_each_member's_sign": {"agree": 2, "disagree": 0}, "on_each_pair's_order": {"agree": 1, "disagree": 0}}, "all methods": {"on_each_member's_sign": {"agree": 1, "disagree": 0, "too_close_to_tell": 1}, "on_each_pair's_order": {"agree": 1, "disagree": 0}}, "HSE06-D3(BJ) against r²SCAN+rVV10": {"on_each_member's_sign": {"agree": 2, "disagree": 0}, "on_each_pair's_order": {"agree": 1, "disagree": 0}, "mean_difference": 0.0, "mean_absolute_difference_as_percent_of_the_mean_size": 7.3, "mean_absolute_difference_in_changes_between_members_as_percent_of_their_mean_size": 15.7}, "rev-vdW-DF2 against r²SCAN+rVV10": {"on_each_member's_sign": {"agree": 2, "disagree": 0}, "on_each_pair's_order": {"agree": 1, "disagree": 0}, "mean_difference": -0.115, "mean_absolute_difference_as_percent_of_the_mean_size": 21.1, "mean_absolute_difference_in_changes_between_members_as_percent_of_their_mean_size": 21.6}, "RPBE against r²SCAN+rVV10": {"on_each_member's_sign": {"agree": 1, "disagree": 0, "too_close_to_tell": 1}, "on_each_pair's_order": {"agree": 1, "disagree": 0}, "mean_difference": -0.52, "mean_absolute_difference_as_percent_of_the_mean_size": 95.4, "mean_absolute_difference_in_changes_between_members_as_percent_of_their_mean_size": 90.2}}}, {"quantity": "the reaction energy, in eV", "methods_and_checks": [{"for": ["F"], "about": "Plane-wave PAW DFT on slabs in the DFT code, with no zero-point terms. A learned potential proposed the structures, r²SCAN+rVV10 converged them, and any other method is a single point on those. For five abstractions of H from silanes and germane by H or Br atoms in the gas, whose measured activation energies are 0.03 to 0.22 eV, r²SCAN+rVV10 and HSE06-D3(BJ) gave no barrier, and CCSD(T) on r²SCAN+rVV10's paths was 67% too low, so all missed our mark. The highest step of one atom's removal didn't predict the measured activation energies of eight whole etches of Si and SiO₂, and missed our mark. Three of those, all by halogens or their atoms, had a stage for which no path to a stable product was found, and the other five were off by 0.8 eV on average (about 80%). RPBE has no dispersion term, so can put a state that dispersion binds, as it does a large adsorbed molecule, far too high. The methods' agreement is therefore also counted without it."}, {"for": ["H"], "about": "Plane-wave PAW DFT on slabs in the DFT code, with no zero-point terms. A learned potential proposed the structures, r²SCAN+rVV10 converged them, and any other method is a single point on those. For five abstractions of H from silanes and germane by H or Br atoms in the gas, whose measured activation energies are 0.03 to 0.22 eV, r²SCAN+rVV10 and HSE06-D3(BJ) gave no barrier, and CCSD(T) on r²SCAN+rVV10's paths was 67% too low, so all missed our mark. The highest step of one atom's removal didn't predict the measured activation energies of eight whole etches of Si and SiO₂, and missed our mark. Three of those, all by halogens or their atoms, had a stage for which no path to a stable product was found, and the other five were off by 0.8 eV on average (about 80%). RPBE has no dispersion term, so can put a state that dispersion binds, as it does a large adsorbed molecule, far too high. The methods' agreement is therefore also counted without it. A value “on a cluster” is a hybrid's on the slab, corrected to the named method on a cluster that is cut from it, and so isn't independent of that hybrid's."}], "members": [{"member": "F", "note": "Its own record lists a doubt. One of its states has partly filled levels, and so no true spin state. It's to the lowest product found. The path's own is -2.31 eV in r²SCAN+rVV10. r²SCAN+rVV10 chose that product, and in rev-vdW-DF2 and RPBE the record's other one is lower.", "r²SCAN+rVV10": -2.36, "HSE06-D3(BJ)": -2.11, "rev-vdW-DF2": -2.51, "RPBE": -2.63}, {"member": "H", "note": "Its own record lists a doubt.", "r²SCAN+rVV10": -0.77, "CCSD(T) on a cluster": -0.74, "HSE06-D3(BJ)": -0.61, "rev-vdW-DF2": -0.9, "RPBE": -1.15, "ωB97M-V on a cluster": -0.73}], "agreement": {"margin": 0.03, "all methods but RPBE and CCSD(T) on a cluster and ωB97M-V on a cluster": {"on_each_member's_sign": {"agree": 2, "disagree": 0}, "on_each_pair's_order": {"agree": 1, "disagree": 0}}, "all methods": {"on_each_member's_sign": {"agree": 2, "disagree": 0}, "on_each_pair's_order": {"agree": 1, "disagree": 0}}, "HSE06-D3(BJ) against r²SCAN+rVV10": {"on_each_member's_sign": {"agree": 2, "disagree": 0}, "on_each_pair's_order": {"agree": 1, "disagree": 0}, "mean_difference": 0.205, "mean_absolute_difference_as_percent_of_the_mean_size": 13.1, "mean_absolute_difference_in_changes_between_members_as_percent_of_their_mean_size": 5.7}, "rev-vdW-DF2 against r²SCAN+rVV10": {"on_each_member's_sign": {"agree": 2, "disagree": 0}, "on_each_pair's_order": {"agree": 1, "disagree": 0}, "mean_difference": -0.14, "mean_absolute_difference_as_percent_of_the_mean_size": 8.9, "mean_absolute_difference_in_changes_between_members_as_percent_of_their_mean_size": 1.3}, "RPBE against r²SCAN+rVV10": {"on_each_member's_sign": {"agree": 2, "disagree": 0}, "on_each_pair's_order": {"agree": 1, "disagree": 0}, "mean_difference": -0.325, "mean_absolute_difference_as_percent_of_the_mean_size": 20.8, "mean_absolute_difference_in_changes_between_members_as_percent_of_their_mean_size": 6.9}}}]}